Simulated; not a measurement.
{"what": "The passage of one Bi atom through graphene with a divacancy whose 4 rim atoms are replaced by O.", "series": ["Metals through graphene with a divacancy whose 4 rim atoms are replaced by O (the metal changes)", "Bi through openings in graphene (the opening changes)"], "method": "Plane-wave PAW DFT in our DFT code, with a smooth cutoff about 540 eV, Gaussian smearing of 0.05 eV, a dipole correction and a search for lower electronic states at each minimum and top. Structures, and every value that names no other method, are from r²SCAN+rVV10 on a shifted 2×2 k-mesh, at its own lattice constant. The values of HSE06+rVV10, rev-vdW-DF2, RPBE are single points at those structures, and not their own minima or saddles. HSE06's rVV10 has our DFT code's own fitted damping. RPBE has no dispersion. Each value under energies includes the change that r²SCAN+rVV10 gave on a shifted 4×4 k-mesh. The periodic cell is neutral, with one guest, and the sheet free-standing, with no substrate, metal film or field. Energies are static, with no zero-point or thermal terms, and with collinear spin and no spin–orbit coupling.", "search": "The learned potential PET-MAD-S 1.6 proposed the structures: it dropped the atom on up to ten spots of each face (or of one, where they're alike) and put it at 16 random places in the sheet, all within 2.5 Å of the defect's middle, and relaxed 14 ways through, of which 1 had its minima relaxed in DFT. The minima and tops given here were then relaxed in r²SCAN+rVV10, with every atom free and the cell fixed, the tops by a climbing elastic band. The atom was also dropped into the widest channel in r²SCAN+rVV10 itself. The path is the lowest over all those hops, which may be joined through copies by symmetry. Hops that looked far lower than the highest weren't climbed. No path was tried on which the atom stays behind in place of one of the sheet's, so a lower route may exist.", "lab_check": "The barriers are unchecked, as we found no measured one for a metal's passage through a known opening. Against related measurements, mostly on supported sheets or bulk crystals, r²SCAN+rVV10 missed two of our marks. Taking a top under the free atom's energy plus 0.3 eV as passable, it gave 4 of 5 reported outcomes (3 of them inferred with DFT's help), but not the only one that was blocked, Au at bilayer silica. For K on graphene it gave a binding 46% (0.46 eV) stronger, and a height just over 7% lower, than those on graphite, against marks of 25% and 7%. It met our marks on 6 bond lengths in graphene's holes (1.2% off on average; 4 are EXAFS fits of N-doped carbon powders) and on adatoms' sites and magnetism (5 of 6 right, but not Co's site).", "known_errors": "The search can miss a lower path or minimum. A second one, with other random starts and twice the effort, moved 5 of 58 random cases' barriers by over 0.1 eV: one down by 0.4 eV (53%), and four up by 8 to 14%. Another learned potential led DFT to a barrier over 0.1 eV lower in 2 of 27 (by 4 to 5%), and to such a deeper minimum in 1 of 28 (by 7% of its binding). Cells about twice as large moved 10 barriers by 0.05 eV on average (1.5% of their mean, but 45% of the smallest), and their binding energies by up to 7%, though the cases that depend most on the k-mesh weren't among them. In 4 cases VASP, on the same structures, differed by up to 0.02 eV in the barrier (at most 8%) and up to 0.13 eV in the binding energy (29% of that one).", "definitions": "A minimum counts if the guest has pulled none of the sheet's atoms from its place and lies within 3.3 Å of the defect's axis, or else only where no other was found. A landing is the lowest such one that an atom dropped from that side relaxed into, which can lie within the sheet, or at which the proposed paths stopped at over 0.5 Å from the middle on that side, if the way from there has the same top. A barrier is the path's top over that landing, so it leaves out the energy to get away again afterwards. The binding energy is the free atom's and the empty sheet's, less that of the deepest minimum that counts, which needn't lie on the path. A height is over the sheet's middle plane, as that lies about the atom. The solid metal is rhombohedral Bi.", "empty_sheet": {"cell": "C66O4", "unstrained_lattice_constant_A": 2.455, "faces_are_alike": true, "widest_straight_channel_radius_to_the_nuclei_A": 1.9, "buckling_A": 0.01, "cell_moment_muB": {"r²SCAN+rVV10": 0.0, "HSE06+rVV10": 0.0, "rev-vdW-DF2": 0.0, "RPBE": 0.0}, "work_function_of_the_upper_face_eV": 3.96, "about": "This is the lowest form that was found from starts near the plain cut. One whose atoms have hopped to other sites could be lower.", "largest_move_as_the_opening_relaxed_A": 0.1}, "free_atom_moment_muB": {"r²SCAN+rVV10": 3.0, "HSE06+rVV10": 3.0, "rev-vdW-DF2": 3.0, "RPBE": 3.0}, "outcome": "In r²SCAN+rVV10 the cell's moment is 3 μB at the upper landing and 1 at the top, so the barrier assumes that the spin changes freely on the way.", "energies": {"barrier_from_above_eV": {"r²SCAN+rVV10": 2.3, "HSE06+rVV10": 2.33, "rev-vdW-DF2": 1.97, "RPBE": 2.59}, "binding_energy_eV": {"r²SCAN+rVV10": 0.2, "HSE06+rVV10": 0.21, "rev-vdW-DF2": 0.2, "RPBE": -0.11}, "top_over_the_free_atom_eV": {"r²SCAN+rVV10": 2.1, "HSE06+rVV10": 2.12, "rev-vdW-DF2": 1.77, "RPBE": 2.71}, "deepest_minimum_over_the_solid_metal_eV": {"r²SCAN+rVV10": 2.35}, "top_over_the_solid_metal_eV": {"r²SCAN+rVV10": 4.65}, "deepest_minimum_over_an_adatom_on_the_perfect_sheet_eV": {"r²SCAN+rVV10": -0.02, "HSE06+rVV10": -0.01, "rev-vdW-DF2": -0.02, "RPBE": 0.0}, "top_over_an_adatom_on_the_perfect_sheet_eV": {"r²SCAN+rVV10": 2.28, "HSE06+rVV10": 2.32, "rev-vdW-DF2": 1.95, "RPBE": 2.59}}, "agreement": {"barrier_from_above": "The 4 functionals span 0.62 eV (27% of r²SCAN+rVV10's value), and agree on the sign.", "binding_energy": "The 4 functionals span 0.32 eV (160% of r²SCAN+rVV10's value), and differ in sign.", "top_over_the_free_atom": "The 4 functionals span 0.94 eV (45% of r²SCAN+rVV10's value), and agree on the sign."}, "rates": {"about": "log₁₀ of the passages a second of an atom at the upper landing, by Arrhenius's law with an assumed, and not calculated, attempt frequency of 10¹³ per second. It leaves out getting away on the far side, and the atom's leaving by easier ways.", "at_100_C": {"r²SCAN+rVV10": -18.1, "HSE06+rVV10": -18.5, "rev-vdW-DF2": -13.6, "RPBE": -22.0, "spread_in_decades": 8.4}, "at_400_C": {"r²SCAN+rVV10": -4.2, "HSE06+rVV10": -4.4, "rev-vdW-DF2": -1.7, "RPBE": -6.4, "spread_in_decades": 4.6}}, "landing_from_above": {"height_A": 3.24, "nearest_neighbours_A": {"O": [3.76, 3.77, 3.77, 3.78]}, "guest_hirshfeld_moment_muB": 2.85, "guest_bader_charge_e": 0.04, "largest_move_of_a_sheet_atom_A": 0.03, "cell_moment_muB": {"r²SCAN+rVV10": 3.0, "HSE06+rVV10": 3.0, "rev-vdW-DF2": 3.0, "RPBE": 3.0}, "work_function_of_the_upper_face_eV": 4.04}, "top_of_the_path": {"height_A": 0.05, "nearest_neighbours_A": {"C": [2.15], "O": [2.19]}, "guest_hirshfeld_moment_muB": 0.4, "guest_bader_charge_e": 1.29, "sheet_bonds_opened": ["C–O from 1.38 to 2.86 Å"], "largest_move_of_a_sheet_atom_A": 1.7, "cell_moment_muB": {"r²SCAN+rVV10": 1.0, "HSE06+rVV10": 1.0, "rev-vdW-DF2": 1.0, "RPBE": 1.0}, "work_function_of_the_upper_face_eV": 4.05, "energy_of_bending_the_sheet_alone_eV": 4.37}, "path": {"about": "From above to below, in r²SCAN+rVV10, without the finer mesh. Energies count from the landing from above, and the images' include the smearing's entropy.", "steps": [{"minimum_eV": 0.0, "height_A": 3.24, "nearest_neighbours_A": {"O": [3.76, 3.77, 3.77, 3.78]}}, {"hop": "climbed", "top_eV": 0.64, "images_height_A": [3.24, 3.44, 3.6, 2.76, 2.55], "images_eV": [0.0, 0.02, 0.03, 0.64, 0.52], "images_cell_moment_muB": [3.0, 3.0, 3.0, 1.0, 1.0]}, {"minimum_eV": 0.52, "height_A": 2.55, "nearest_neighbours_A": {"C": [2.49, 2.49]}}, {"hop": "climbed", "top_eV": 1.36, "images_height_A": [2.55, 3.41, 3.4, 3.33, 3.44, 3.03, 2.56, 2.58, 2.52], "images_eV": [0.52, 0.04, 0.03, 0.01, 0.02, 0.23, 1.35, 1.01, 0.87], "images_cell_moment_muB": [1.0, 3.0, 3.0, 3.0, 3.0, 3.0, 1.1, 2.0, 2.0], "its_dips_relaxed": [{"minimum_eV": 0.0, "height_A": 3.22, "nearest_neighbours_A": {"O": [3.74, 3.74, 3.75, 3.75]}}]}, {"minimum_eV": 0.87, "height_A": 2.52, "nearest_neighbours_A": {"C": [2.25]}}, {"hop": "climbed", "top_eV": 1.44, "images_height_A": [2.52, 2.47, 2.26, 1.89, 1.69], "images_eV": [0.87, 0.89, 1.05, 1.44, 1.35], "images_cell_moment_muB": [2.0, 2.0, 2.0, 1.0, 1.0]}, {"minimum_eV": 1.35, "height_A": 1.69, "nearest_neighbours_A": {"C": [2.19], "O": [2.26]}}, {"hop": "climbed", "top_eV": 2.33, "images_height_A": [1.69, 1.6, 1.15, 0.05, -1.01, -1.5, -1.61], "images_eV": [1.35, 1.43, 1.78, 2.33, 1.7, 1.17, 1.05], "images_cell_moment_muB": [1.0, 1.0, 1.0, 1.0, 1.0, 1.0, 1.0]}, {"minimum_eV": 1.05, "height_A": -1.61, "nearest_neighbours_A": {"O": [2.11], "C": [2.24]}}, {"hop": "climbed", "top_eV": 1.87, "images_height_A": [-1.61, -2.07, -2.17, -1.73, -2.37, -2.59, -3.55, -2.55], "images_eV": [1.05, 1.31, 1.87, 1.38, 0.95, 0.94, 0.03, 0.52], "images_cell_moment_muB": [1.0, 1.0, 1.0, 1.0, 2.0, 3.0, 3.0, 1.0], "its_dips_relaxed": [{"minimum_eV": 0.02, "height_A": -3.66, "nearest_neighbours_A": {"C": [3.77, 3.8, 3.94, 3.99]}}]}, {"minimum_eV": 0.52, "height_A": -2.55, "nearest_neighbours_A": {"C": [2.49, 2.49]}}, {"hop": "a copy of another by symmetry", "top_eV": 0.64, "images_height_A": [-2.55, -2.76, -3.6, -3.44, -3.24], "images_eV": [0.52, 0.64, 0.03, 0.02, 0.0], "images_cell_moment_muB": [1.0, 1.0, 3.0, 3.0, 3.0]}, {"minimum_eV": 0.0, "height_A": -3.24, "nearest_neighbours_A": {"O": [3.76, 3.77, 3.77, 3.78]}}], "crosses_this_far_from_the_axis_A": 0.7}, "structures": {"about": "Cartesian positions in Å, from r²SCAN+rVV10, of the guest and of 24 of the sheet's atoms about its way.", "cell": [[14.728, 0.0, 0.0], [-7.364, 12.755, 0.0], [0.0, 0.0, 14.0]], "empty": ["C -1.78 2.49 0.00", "O -0.58 1.81 0.00", "C -1.82 3.88 0.00", "C 1.82 -3.88 0.00", "O 0.58 -1.81 0.00", "C 1.78 -2.49 0.00", "O 1.86 0.41 0.00", "C 3.04 -0.30 0.00", "C 0.63 2.48 0.00", "C 1.84 1.78 0.00", "C 0.63 3.90 0.00", "C 2.98 -1.72 0.00", "C 4.27 0.37 0.00", "C 3.06 2.49 0.00", "C -4.27 -0.37 0.00", "C -4.30 -1.79 0.00", "C -3.06 -2.49 0.00", "C -3.04 0.30 0.00", "O -1.86 -0.41 0.00", "C -2.98 1.72 0.00", "C -0.63 -3.90 0.00", "C 0.59 -4.62 0.00", "C -1.84 -1.78 0.00", "C -0.63 -2.48 0.00"], "landing_from_above": ["Bi -0.03 -0.03 3.23", "C -1.78 2.49 -0.01", "O -0.58 1.81 -0.02", "C -1.82 3.88 0.00", "C 1.82 -3.88 0.00", "O 0.58 -1.81 -0.03", "C 1.78 -2.49 -0.01", "O 1.86 0.41 -0.02", "C 3.05 -0.30 -0.01", "C 0.63 2.49 -0.01", "C 1.84 1.79 -0.01", "C 0.63 3.90 0.00", "C 2.98 -1.72 -0.01", "C 4.27 0.37 0.00", "C 3.07 2.49 0.00", "C -4.27 -0.37 0.00", "C -4.30 -1.79 0.00", "C -3.07 -2.49 0.00", "C -3.05 0.30 -0.01", "O -1.86 -0.41 -0.03", "C -2.98 1.72 -0.01", "C -0.63 -3.90 0.00", "C 0.59 -4.62 0.00", "C -1.84 -1.79 -0.01", "C -0.63 -2.49 -0.01"], "top_of_the_path": ["Bi -0.68 -0.21 -0.15", "C -1.86 2.62 -0.72", "O -0.60 2.04 -1.02", "C -1.84 3.97 -0.45", "C 1.85 -3.94 0.45", "O 0.62 -1.98 0.93", "C 1.82 -2.55 0.52", "O 1.87 0.40 -0.19", "C 3.05 -0.32 0.04", "C 0.63 2.55 -0.53", "C 1.81 1.80 -0.29", "C 0.63 3.95 -0.37", "C 2.98 -1.74 0.25", "C 4.27 0.35 -0.01", "C 3.05 2.49 -0.14", "C -4.26 -0.35 -0.25", "C -4.22 -1.77 0.02", "C -3.01 -2.51 0.32", "C -3.15 0.39 -0.81", "O -2.31 -0.20 -1.62", "C -3.04 1.83 -0.61", "C -0.60 -4.05 0.67", "C 0.64 -4.71 0.54", "C -1.75 -1.93 0.58", "C -0.63 -2.69 0.81"]}, "run_times": ["relaxation with r²SCAN+rVV10 in our DFT code (2 atoms): 4 s on 8 vCPUs (AMD EPYC).", "starting structures, relaxed by the learned potential PET-MAD-S 1.6 (70 atoms): 58 s on 4 vCPUs (AMD EPYC).", "r²SCAN+rVV10 relaxations in our DFT code, with searches for lower electronic states, 15 runs (70 to 71 atoms): 95 to 1,578 s each on 16 vCPUs (AMD EPYC, Intel Xeon).", "a search for resting places and paths, by the learned potential PET-MAD-S 1.6 (71 atoms): 3,158 s on 8 vCPUs (AMD EPYC).", "r²SCAN+rVV10 climbing elastic band in our DFT code, with a search for lower electronic states at its top, 5 runs (71 atoms): 1,208 to 1,678 s each on 16 vCPUs (AMD EPYC, Intel Xeon).", "single points in our DFT code, with searches for lower electronic states, by r²SCAN+rVV10, rev-vdW-DF2, RPBE, 4 runs (1 to 71 atoms): 77 to 971 s each on 16 vCPUs (AMD EPYC, Intel Xeon).", "HSE06+rVV10 single point in our DFT code, started from r²SCAN+rVV10's, with searches for lower electronic states, 2 runs (71 atoms): 2,341 to 2,662 s each on 16 vCPUs (Intel Xeon).", "single points in our DFT code, with searches for lower electronic states, by r²SCAN+rVV10 (70 atoms): 196 s on 16 vCPUs (AMD EPYC).", "HSE06+rVV10 single point in our DFT code, started from r²SCAN+rVV10's, with searches for lower electronic states, 2 runs (1 to 70 atoms): 13 to 37 s each on one H200.", "r²SCAN+rVV10 relaxation of the solid metal in our DFT code (2 atoms): 20 s on 8 vCPUs (AMD EPYC)."]}